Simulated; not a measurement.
{"formula": "Si3N4", "space_group": "P31c", "property": "a dopant's or impurity's charge states, levels and formation energy", "of": {"defect": "interstitial B"}, "series": ["Guests between the atoms in Si3N4 (P31c)", "B between the atoms in different crystals"], "results": {"r²SCAN": {"method": {"name": "r²SCAN supercell at one k-point, searched from several starting structures in PBEsol, with more supplied afterwards, corrected for its size, and set against HSE06's band edges, with the energies of the states that are stable or nearly so from a larger supercell of 168 atoms", "program": "VASP 6.6.1 for the supercells and the alignment of the band edges, and our DFT code for the host's permittivities, gap in HSE06 and competing phases, with our own scripts for the search, the relaxations and the size correction", "known_error": "As it's run here, against 10 measured levels of interstitials (all in Si or Ge), this method was 0.08 eV off on average, or 7% of the gap (18% at worst), where guessing mid-gap is 27% off. Any that it didn't find in the gap (2) count as at its edge. That passed our mark. The tests of the method as it's run here weren't blind: the calculation, and our rules for which values count, were refined after results on those cases had been seen, though nothing was fitted to them. Formation energies were checked only for 8 interstitial 3d metals in Si, and were 0.43 eV (16%) from measured ones on average, and mostly too low.", "formation_energies": "They are VASP's, all shifted by under 0.01 eV, which is our DFT code's difference from it on single points at a charge of +1, each with its own elements. That is because VASP's PAW files here are lighter."}, "values": {"host_band_gap_in_HSE06_eV": 6.13, "stable_charges": [3, 2, 1, 0, -1, -3], "further_charges_may_be_stable": true, "transition_levels": [{"charges": "+3/+2", "above_valence_band_eV": 1.55, "below_conduction_band_eV": 4.58}, {"charges": "+2/+1", "above_valence_band_eV": 2.12, "below_conduction_band_eV": 4.01}, {"charges": "+1/0", "above_valence_band_eV": 3.62, "below_conduction_band_eV": 2.51}, {"charges": "0/-1", "above_valence_band_eV": 4.0, "below_conduction_band_eV": 2.13}, {"charges": "-1/-3", "above_valence_band_eV": 4.02, "below_conduction_band_eV": 2.11}], "formation_energy_with_fermi_level_at_valence_band_top_eV": {"+3": -0.98, "+2": 0.57, "+1": 2.69, "0": 6.31, "-1": 10.31, "-2": 14.35, "-3": 18.35, "-5": 31.28}, "formation_energy_with_fermi_level_in_mid_gap_eV": 5.75, "growth_for_these_energies": {"favours_the_defect": "most", "chemical_potentials_from_elements_at_0_K_eV": {"B": -0.52}, "in_equilibrium_with": ["elemental Si", "solid BN from the Materials Project"]}, "unpaired_electrons": {"+3": 0, "+2": 1, "+1": 0, "0": 1, "-1": 0, "-3": 0}}, "bader_charges": {"method": "Bader's partition of r²SCAN's density in our DFT code, on VASP's structures and spins, in units of e. They are usually much smaller than formal charges.", "by_the_cell's_charge": {"+3": {"guest": 2.25, "nearest_neighbours": [{"element": "N", "count": 3, "mean_charge": -2.39, "in_the_perfect_crystal": -2.41}]}, "+2": {"guest": 1.56, "nearest_neighbours": [{"element": "N", "count": 3, "mean_charge": -2.4, "in_the_perfect_crystal": -2.41}]}, "+1": {"guest": 2.26, "nearest_neighbours": [{"element": "N", "count": 4, "mean_charge": -2.34, "in_the_perfect_crystal": -2.41}]}, "0": {"guest": 2.26, "nearest_neighbours": [{"element": "N", "count": 4, "mean_charge": -2.35, "in_the_perfect_crystal": -2.41}]}, "−1": {"guest": -0.37, "nearest_neighbours": [{"element": "N", "count": 2, "mean_charge": -2.45, "in_the_perfect_crystal": -2.42}]}, "−3": {"guest": -1.73, "nearest_neighbours": [{"element": "Si", "count": 3, "mean_charge": 2.96, "in_the_perfect_crystal": 3.21}, {"element": "N", "count": 1, "mean_charge": -2.28, "in_the_perfect_crystal": -2.41}]}}}, "second_code": {"method": "Our DFT code repeated the stable states in r²SCAN as single points on VASP's structures and spins, with its own PAW files and its own energies of the elements. It then searched each for a lower electronic state, with the spin free and the atoms held. The structures, the band edges, any change in a larger supercell and any hydrogen-like estimate are taken from the first calculation, so those aren't checked.", "levels_above_valence_band": {"(+3/+2)": {"VASP_eV": 1.55, "dft_eV": 1.6, "difference_as_percent_of_the_gap": 0.8}, "(+2/+1)": {"VASP_eV": 2.12, "dft_eV": 2.15, "difference_as_percent_of_the_gap": 0.5}, "(+1/0)": {"VASP_eV": 3.62, "dft_eV": 3.63, "difference_as_percent_of_the_gap": 0.1}, "(0/−1)": {"VASP_eV": 4.0, "dft_eV": 3.92, "difference_as_percent_of_the_gap": -1.3}, "(−1/−3)": {"VASP_eV": 4.02, "dft_eV": 4.03, "difference_as_percent_of_the_gap": 0.1}}, "formation_energy_from_the_elements_in_mid_gap": {"VASP_eV": 5.24, "dft_eV": 5.23, "difference_as_percent": 0.0}, "search_by_charge": {"+3": "It found no state more than 0.05 eV lower.", "+2": "It found no state more than 0.05 eV lower.", "+1": "It found no state more than 0.05 eV lower.", "0": "It found no state more than 0.05 eV lower.", "−1": "It found no state more than 0.05 eV lower.", "−3": "It found no state more than 0.05 eV lower."}}, "g0w0": {"method": "Our DFT code ran G₀W₀ from r²SCAN, without spin–orbit coupling, on the host's own cell, with a k-mesh of 3×2×2, and on the defect's closed shells, with the supercell's 84 sites and one k-point. A closed shell's quasiparticle gives the level with the atoms held, and our own code corrects that for the cell's size, taking its charge as a point. VASP's energy of the relaxation that follows is added where an electron leaves, and subtracted where one arrives. A level that takes several electrons at once is the mean of its steps. These levels weren't converged in the cell's size or checked against measurements, and a d or f level can depend strongly on the functional from which G₀W₀ starts.", "host's_gap_eV": 6.94, "levels": {"(+3/+2)": {"r²SCAN's_level_as_percent_of_HSE06's_gap": 25, "G₀W₀'s_level_above_its_valence_band_eV": 1.96, "as_percent_of_its_gap": 28, "steps": [{"from_charge": 3, "to_charge": 2, "G₀W₀'s_level_with_the_atoms_held_eV": 3.13, "r²SCAN's_relaxation_energy_eV": 1.19, "change_in_a_larger_supercell_eV": 0.02}]}, "(+2/+1)": {"r²SCAN's_level_as_percent_of_HSE06's_gap": 35, "G₀W₀'s_level_above_its_valence_band_eV": 2.08, "as_percent_of_its_gap": 30, "steps": [{"from_charge": 1, "to_charge": 2, "G₀W₀'s_level_with_the_atoms_held_eV": 0.21, "r²SCAN's_relaxation_energy_eV": 1.85, "change_in_a_larger_supercell_eV": 0.02, "doubt": "The guest has a host atom's site at a charge of +1 but not at +2, so this relaxation energy includes that rearrangement."}]}, "(+1/0)": {"r²SCAN's_level_as_percent_of_HSE06's_gap": 59, "G₀W₀'s_level_above_its_valence_band_eV": 3.99, "as_percent_of_its_gap": 58, "steps": [{"from_charge": 1, "to_charge": 0, "G₀W₀'s_level_with_the_atoms_held_eV": 5.15, "r²SCAN's_relaxation_energy_eV": 1.13, "change_in_a_larger_supercell_eV": -0.02}]}, "(0/−1)": {"r²SCAN's_level_as_percent_of_HSE06's_gap": 65, "G₀W₀'s_level_above_its_valence_band_eV": 4.19, "as_percent_of_its_gap": 60, "steps": [{"from_charge": -1, "to_charge": 0, "G₀W₀'s_level_with_the_atoms_held_eV": 2.73, "r²SCAN's_relaxation_energy_eV": 1.26, "change_in_a_larger_supercell_eV": 0.19}]}, "(−1/−3)": {"r²SCAN's_level_as_percent_of_HSE06's_gap": 66, "G₀W₀'s_level_above_its_valence_band_eV": 4.4, "as_percent_of_its_gap": 63, "steps": [{"from_charge": -1, "to_charge": -2, "G₀W₀'s_level_with_the_atoms_held_eV": 7.43, "r²SCAN's_relaxation_energy_eV": 2.67, "change_in_a_larger_supercell_eV": -0.13}, {"from_charge": -3, "to_charge": -2, "G₀W₀'s_level_with_the_atoms_held_eV": 2.92, "r²SCAN's_relaxation_energy_eV": 1.02, "change_in_a_larger_supercell_eV": 0.24}]}}}}, "HSE06": {"method": {"name": "HSE06 supercell at one k-point, with the atoms relaxed from where r²SCAN left them after a search in PBEsol, and also from where the other hybrid did, and from the structures that were supplied afterwards, and corrected for its size, with r²SCAN's changes of energy in a larger supercell of 168 atoms", "program": "Our DFT code, after the semilocal runs in VASP 6.6.1, with our own scripts for the search, the relaxations and the size correction", "known_error": "As it's run here, against 9 measured levels of interstitials (all in Si or Ge), this method was 0.13 eV off on average, or 12% of the gap (28% at worst), where guessing mid-gap is 26% off. Any that it didn't find in the gap (2) count as at its edge. That missed our pass mark, since it lacked over a fifth of the levels. It gave no value for 1 more. The tests of the method as it's run here weren't blind: the calculation, and our rules for which values count, were refined after results on those cases had been seen, though nothing was fitted to them."}, "values": {"host_band_gap_eV": 6.13, "stable_charges": [3, 2, 1, 0, -1, -3], "transition_levels": [{"charges": "+3/+2", "above_valence_band_eV": 1.61, "below_conduction_band_eV": 4.52}, {"charges": "+2/+1", "above_valence_band_eV": 1.95, "below_conduction_band_eV": 4.18}, {"charges": "+1/0", "above_valence_band_eV": 3.6, "below_conduction_band_eV": 2.53}, {"charges": "0/-1", "above_valence_band_eV": 3.75, "below_conduction_band_eV": 2.39}, {"charges": "-1/-3", "above_valence_band_eV": 4.09, "below_conduction_band_eV": 2.04}], "capture_of_a_carrier": {"charge_before": 0, "captures": "hole", "zero_phonon_line_eV": 3.6, "relaxation_energy_eV": 1.01, "mean_phonon_energy_meV": 71, "huang_rhys_factor": 14.3, "classical_barrier_to_nonradiative_capture_eV": 1.65, "emission_peak_if_radiative_eV": 2.59, "emission_width_at_300_K_eV": 0.67}, "further_charges_may_be_stable": true}}, "DD-RSH-CAM": {"method": {"name": "DD-RSH-CAM supercell at one k-point, with the atoms relaxed from where r²SCAN left them after a search in PBEsol, and also from where the other hybrid did, and from the structures that were supplied afterwards, and corrected for its size, with r²SCAN's changes of energy in a larger supercell of 168 atoms", "program": "Our DFT code, after the semilocal runs in VASP 6.6.1, with our own scripts for the search, the relaxations and the size correction", "known_error": "As it's run here, against 9 measured levels of interstitials (all in Si or Ge), this method was 0.23 eV off on average, or 20% of the gap (54% at worst), and mostly too high, where guessing mid-gap is 26% off. Any that it didn't find in the gap (2) count as at its edge. That missed our pass mark, since it lacked over a fifth of the levels. It gave no value for 1 more. The tests of the method as it's run here weren't blind: the calculation, and our rules for which values count, were refined after results on those cases had been seen, though nothing was fitted to them."}, "values": {"host_band_gap_eV": 7.26, "stable_charges": [3, 2, 1, -1, -3, -5], "further_charges_may_be_stable": true, "transition_levels": [{"charges": "+3/+2", "above_valence_band_eV": 2.31, "below_conduction_band_eV": 4.95}, {"charges": "+2/+1", "above_valence_band_eV": 2.82, "below_conduction_band_eV": 4.44}, {"charges": "+1/-1", "above_valence_band_eV": 4.22, "below_conduction_band_eV": 3.04}, {"charges": "-1/-3", "above_valence_band_eV": 4.87, "below_conduction_band_eV": 2.39}, {"charges": "-3/-5", "above_valence_band_eV": 7.04, "below_conduction_band_eV": 0.22}]}}}, "formation_energy_from_the_elements_in_mid_gap": {"about": "The guest comes from its element at 0 K, and any atom that it replaces returns to its own, so no compound limits their chemical potentials. The Fermi level is in the middle of HSE06's gap, and each method has its own lowest charge there. The elements have r²SCAN's structures and magnetic orders in each method, but for weak moments and moves worth under 0.05 eV, and any change that r²SCAN found in a larger supercell is added in each. Unless it's noted otherwise, the r²SCAN and rev-vdW-DF2 values are VASP's, shifted by our DFT code's difference from it on single points in r²SCAN. The HSE06 value comes from the same code and supercells as its levels, with no dispersion forces. The rev-vdW-DF2 value comes from single points in VASP on r²SCAN's structures and spins, at each charge within 0.5 eV of the lowest in r²SCAN. HSE06's and rev-vdW-DF2's formation energies haven't been checked against measurements.", "r²SCAN": {"program": "VASP, shifted towards our DFT code", "charge": 1, "energy_eV": 5.23}, "HSE06": {"program": "our DFT code", "charge": 1, "energy_eV": 5.18, "by_charge_with_fermi_level_at_valence_band_top_eV": {"+3": -1.45, "+2": 0.16, "+1": 2.11, "0": 5.72, "−1": 9.46, "−3": 17.64}}, "rev-vdW-DF2": {"program": "VASP, shifted towards our DFT code", "charge": 1, "energy_eV": 4.32}, "agreement": {"on_the_sign": "they agree", "spread_eV": 0.91, "spread_as_percent_of_the_mean_size": 19}}, "explaining_quantities": {"about": "These are for the first supercell, and the charges that came out stable, except those whose energy is only an estimate. Each functional relaxes from the last one's structure, and stops once it's predicted to gain under 8 meV more (16 in r²SCAN, after its first step), so distances may be a few hundredths of an Å off its own minimum, or still the last one's. One k-point can split bonds that should be equal, by as much as 6% for a soft centre in a narrow gap, and so a splitting of that size doesn't show a real distortion. A guest's move off its site may be false too. Orbitals are Kohn–Sham ones at the supercell's one k-point, which misses the band edges, and count from that functional's own valence-band top with no correction for the cell's charge, so they aren't transition levels. The nearest atoms needn't all be bonded.", "host_band_edges_on_r²SCAN's_structure_with_the_mean_potentials_aligned": {"r²SCAN": {"valence_band_top_eV": 0.0, "conduction_band_bottom_eV": 5.33}, "HSE06": {"valence_band_top_eV": -0.71, "conduction_band_bottom_eV": 5.42}}, "host_static_permittivity_in_r²SCAN_principal_values": [7.6, 7.8, 7.8], "r²SCAN": {"moments_and_shares": "within VASP's atomic spheres", "by_charge": {"+3": {"nearest_atoms_Å": {"N": [1.53, 1.53, 1.55], "Si": [2.24]}, "largest_move_of_a_host_atom_Å": 0.39, "the_cell's_moment_μB": 0, "highest_filled_orbital": {"eV": -0.24, "percent_on_the_guest": 0}, "lowest_empty_orbital": {"eV": 2.87, "percent_on_the_guest": 59}}, "+2": {"nearest_atoms_Å": {"N": [1.61, 1.64, 1.64], "Si": [2.31]}, "largest_move_of_a_host_atom_Å": 0.38, "the_cell's_moment_μB": 1, "moment_on_the_guest_μB": 0.42, "highest_filled_orbital": {"eV": 1.39, "percent_on_the_guest": 59}, "lowest_empty_orbital": {"eV": 4.08, "percent_on_the_guest": 54}}, "+1": {"nearest_atoms_Å": {"N": [1.55, 1.55, 1.68, 1.76]}, "largest_move_of_a_host_atom_Å": 2.46, "the_cell's_moment_μB": 0, "highest_filled_orbital": {"eV": 0.52, "percent_on_the_guest": 0}, "lowest_empty_orbital": {"eV": 3.96, "percent_on_the_guest": 2}}, "0": {"nearest_atoms_Å": {"N": [1.57, 1.58, 1.59, 1.77]}, "largest_move_of_a_host_atom_Å": 2.68, "the_cell's_moment_μB": 1, "moment_on_the_guest_μB": 0.02, "highest_filled_orbital": {"eV": 2.63, "percent_on_the_guest": 3}, "lowest_empty_orbital": {"eV": 4.08, "percent_on_the_guest": 4}}, "-1": {"nearest_atoms_Å": {"N": [1.48, 1.64], "Si": [1.86, 2.03]}, "largest_move_of_a_host_atom_Å": 0.73, "the_cell's_moment_μB": 0, "highest_filled_orbital": {"eV": 2.11, "percent_on_the_guest": 38}, "lowest_empty_orbital": {"eV": 5.38, "percent_on_the_guest": 5}}, "-3": {"nearest_atoms_Å": {"N": [1.57], "Si": [1.88, 1.9, 1.9]}, "largest_move_of_a_host_atom_Å": 1.88, "the_cell's_moment_μB": 0, "highest_filled_orbital": {"eV": 1.5, "percent_on_the_guest": 19}, "lowest_empty_orbital": {"eV": 5.4, "percent_on_the_guest": 1}}}}, "HSE06": {"moments_and_shares": "Hirshfeld's and Voronoi's, in our DFT code", "by_charge": {"+3": {"nearest_atoms_Å": {"N": [1.52, 1.53, 1.54], "Si": [2.25]}, "largest_move_of_a_host_atom_Å": 0.39, "the_cell's_moment_μB": 0, "highest_filled_orbital": {"eV": -0.23, "percent_on_the_guest": 0}, "lowest_empty_orbital": {"eV": 3.74, "percent_on_the_guest": 47}}, "+2": {"nearest_atoms_Å": {"N": [1.61, 1.64, 1.64], "Si": [2.31]}, "largest_move_of_a_host_atom_Å": 0.38, "the_cell's_moment_μB": 1, "moment_on_the_guest_μB": 0.52, "highest_filled_orbital": {"eV": 1.64, "percent_on_the_guest": 55}, "lowest_empty_orbital": {"eV": 4.82, "percent_on_the_guest": 46}}, "+1": {"nearest_atoms_Å": {"N": [1.54, 1.55, 1.67, 1.76]}, "largest_move_of_a_host_atom_Å": 2.46, "the_cell's_moment_μB": 0, "highest_filled_orbital": {"eV": 0.7, "percent_on_the_guest": 0}, "lowest_empty_orbital": {"eV": 4.9, "percent_on_the_guest": 2}}, "0": {"nearest_atoms_Å": {"N": [1.57, 1.57, 1.59, 1.76]}, "largest_move_of_a_host_atom_Å": 2.67, "the_cell's_moment_μB": 1, "moment_on_the_guest_μB": 0.02, "highest_filled_orbital": {"eV": 2.96, "percent_on_the_guest": 2}, "lowest_empty_orbital": {"eV": 4.88, "percent_on_the_guest": 2}}, "-1": {"nearest_atoms_Å": {"N": [1.48, 1.64], "Si": [1.87, 2.02]}, "largest_move_of_a_host_atom_Å": 0.74, "the_cell's_moment_μB": 0, "highest_filled_orbital": {"eV": 2.26, "percent_on_the_guest": 36}, "lowest_empty_orbital": {"eV": 6.23, "percent_on_the_guest": 6}}, "-3": {"nearest_atoms_Å": {"N": [1.57], "Si": [1.89, 1.9, 1.9]}, "largest_move_of_a_host_atom_Å": 1.88, "the_cell's_moment_μB": 0, "highest_filled_orbital": {"eV": 1.55, "percent_on_the_guest": 21}, "lowest_empty_orbital": {"eV": 6.2, "percent_on_the_guest": 1}}}}, "DD-RSH-CAM": {"moments_and_shares": "Hirshfeld's and Voronoi's, in our DFT code", "by_charge": {"+3": {"nearest_atoms_Å": {"N": [1.51, 1.52, 1.54], "Si": [2.23]}, "largest_move_of_a_host_atom_Å": 0.41, "the_cell's_moment_μB": 0, "highest_filled_orbital": {"eV": -0.25, "percent_on_the_guest": 0}, "lowest_empty_orbital": {"eV": 4.98, "percent_on_the_guest": 45}}, "+2": {"nearest_atoms_Å": {"N": [1.61, 1.63, 1.65], "Si": [2.31]}, "largest_move_of_a_host_atom_Å": 0.38, "the_cell's_moment_μB": 1, "moment_on_the_guest_μB": 0.53, "highest_filled_orbital": {"eV": 1.73, "percent_on_the_guest": 55}, "lowest_empty_orbital": {"eV": 5.97, "percent_on_the_guest": 45}}, "+1": {"nearest_atoms_Å": {"N": [1.54, 1.55, 1.68, 1.76]}, "largest_move_of_a_host_atom_Å": 2.43, "the_cell's_moment_μB": 0, "highest_filled_orbital": {"percent_on_the_guest": 0}, "lowest_empty_orbital": {"eV": 6.03, "percent_on_the_guest": 2}}, "-1": {"nearest_atoms_Å": {"N": [1.47, 1.64], "Si": [1.87, 2.02]}, "largest_move_of_a_host_atom_Å": 0.75, "the_cell's_moment_μB": 0, "highest_filled_orbital": {"eV": 2.57, "percent_on_the_guest": 36}, "lowest_empty_orbital": {"eV": 7.37, "percent_on_the_guest": 6}}, "-3": {"nearest_atoms_Å": {"N": [1.57], "Si": [1.89, 1.9, 1.91]}, "largest_move_of_a_host_atom_Å": 1.9, "the_cell's_moment_μB": 0, "highest_filled_orbital": {"eV": 1.69, "percent_on_the_guest": 22}, "lowest_empty_orbital": {"eV": 7.33, "percent_on_the_guest": 2}}, "-5": {"nearest_atoms_Å": {"Si": [1.9, 1.94, 1.95, 2.03]}, "largest_move_of_a_host_atom_Å": 1.58, "the_cell's_moment_μB": 0, "highest_filled_orbital": {"eV": 2.25, "percent_on_the_guest": 31}, "lowest_empty_orbital": {"eV": 7.2, "percent_on_the_guest": 10}}}}}, "structure": {"host": {"relaxed_in": "r²SCAN", "relaxed_by": "our DFT code", "cell": {"a": 7.753, "c": 5.62}, "sites": [["Si", "6c", 0.082, 0.5124, 0], ["Si", "6c", 0.0863, 0.8328, 0.2922], ["N", "2a", 0, 0, 0.2929], ["N", "2b", "1/3", "2/3", 0.9444], ["N", "6c", 0.0034, 0.6852, 0.0387], ["N", "6c", 0.0456, 0.3902, 0.2727]], "starting_structure": "a calculated one from the Materials Project"}, "defect_in_r²SCAN": {"supercell_vectors_Å": [[3.876, -6.714, 5.62], [-7.753, 0.0, 5.62], [-3.876, -6.714, -5.62]], "the_16_nearest_atoms_from_the_guest_by_charge_Å": {"+3": [["N", -1.35, -0.68, 0.21], ["N", 1.06, -0.72, -0.83], ["N", 0.09, 1.17, 1.01], ["Si", -1.4, 0.35, 1.71], ["N", 1.3, -0.97, 1.85], ["Si", 1.77, 0.7, 1.65], ["Si", 1.43, -2.03, 0.52], ["Si", -2.32, -0.16, -1.35], ["N", -1.12, -0.45, -2.54], ["Si", 0.33, -1.38, -2.44], ["Si", 2.62, 0.29, -1.21], ["N", 2.81, 1.03, 0.34], ["Si", -1.53, -2.58, 0.39], ["N", 0.1, -3.09, 0.42], ["N", -2.6, 1.5, -1.02], ["N", -1.12, -0.46, 3.16]], "+2": [["N", 1.15, -0.93, -0.61], ["N", -1.3, -0.89, 0.44], ["N", 0.18, 1.0, 1.3], ["Si", -1.28, 0.13, 1.92], ["Si", -2.19, -0.37, -1.09], ["Si", 1.82, 0.48, 1.87], ["N", -1.07, -0.73, -2.35], ["Si", 1.48, -2.2, 0.73], ["Si", 0.41, -1.58, -2.21], ["N", 1.4, -1.19, 2.1], ["Si", 2.67, 0.06, -0.98], ["N", -2.56, 1.29, -0.81], ["N", 2.88, 0.82, 0.57], ["Si", -1.44, -2.75, 0.62], ["Si", -0.06, 2.84, 1.74], ["N", 0.17, -3.29, 0.65]], "+1": [["N", 1.49, 0.4, 0.1], ["N", -0.79, 0.13, 1.33], ["N", -0.78, 0.58, -1.37], ["N", 0.12, -1.71, -0.43], ["Si", -0.12, -1.41, -2.19], ["Si", 2.37, -0.11, 1.51], ["Si", -0.07, 0.99, 2.66], ["Si", -2.34, -0.66, 1.52], ["Si", 2.37, 1.03, -1.25], ["Si", 1.75, -2.43, -0.09], ["N", -2.5, -1.71, 0.13], ["Si", -2.34, 1.5, -1.26], ["Si", -1.24, -2.85, -0.04], ["Si", -0.04, 1.07, -2.93], ["N", 1.59, 0.48, -2.72], ["N", 2.3, -1.86, 1.44]], "0": [["N", -0.75, 0.09, 1.38], ["N", 1.53, 0.35, 0.12], ["N", -0.75, 0.74, -1.2], ["N", 0.14, -1.71, -0.44], ["Si", 0.01, -1.63, -2.3], ["Si", -2.29, -0.68, 1.54], ["Si", 2.4, -0.16, 1.54], ["Si", -0.02, 0.97, 2.69], ["Si", 2.42, 1.0, -1.21], ["Si", -0.01, 0.89, -2.81], ["Si", -2.3, 1.51, -1.19], ["Si", 1.75, -2.44, -0.07], ["N", -2.46, -1.73, 0.16], ["Si", -1.19, -2.86, -0.03], ["N", 1.7, 0.52, -2.7], ["N", 2.34, -1.91, 1.47]], "-1": [["N", -0.6, 0.91, -1.0], ["N", -0.1, 0.42, 1.58], ["Si", 1.46, -0.89, -0.75], ["Si", -1.8, -0.27, -0.9], ["Si", 0.21, -1.37, 1.61], ["N", 1.52, -1.99, 0.58], ["Si", 0.11, 2.38, -1.02], ["Si", 1.23, 1.56, 1.72], ["Si", -1.81, 0.96, 1.75], ["N", -2.72, 0.28, 0.47], ["N", 1.13, 2.6, 0.36], ["N", -1.91, -2.01, -1.14], ["N", 2.9, 0.01, -1.1], ["N", -1.26, -2.31, 1.67], ["N", 1.17, -1.75, -2.31], ["N", 2.77, 0.76, 1.67]], "-3": [["N", 0.12, -0.22, -1.55], ["Si", -1.44, 1.05, 0.62], ["Si", -0.21, -1.75, 0.72], ["Si", 1.63, 0.68, 0.72], ["Si", 1.59, 0.6, -1.93], ["Si", -0.18, -1.87, -1.97], ["N", 2.72, 0.35, -0.61], ["N", -1.03, -2.55, -0.61], ["N", -2.76, -0.11, 0.89], ["N", 1.32, 2.41, 0.93], ["N", 1.44, -2.37, 0.89], ["N", -1.85, 2.2, -0.64], ["N", -1.15, 1.82, 2.17], ["N", 2.17, 0.04, 2.23], ["N", -1.05, -1.97, 2.22], ["N", 1.13, 2.3, -1.93]]}}}, "notes": {"on all the methods": ["Charges from +3 to −5 were calculated, in a supercell of 84 atoms whose images lie 9.6 Å apart. There, at one mean-value k-point, away from Γ, VASP relaxed 194 defect structures with PBEsol, and then, with r²SCAN, the best at each charge that the defect held. A relaxation stops, often at its first step in the second functional, once it is predicted to gain under 4 meV more in the first or 8 meV in the second (16 after its first step), and that gain is counted. One that runs out of steps may have up to 50 meV left. The size correction (after Kumagai and Oba) uses a static permittivity of 7.6 to 7.8 by axis. Of the structures in PBEsol, 96 began from random places, at charges of +3, +2, +1, 0, −1, −2, −3 and −5, and one of these came to no usable end. Where PBEsol left other forms near the best there, the lowest few were relaxed in r²SCAN too. Last, 14 in PBEsol began from the best structure of a nearby charge. That stage, with its finds carried to nearby charges, lowered the first supercell's own state by 0.98 eV at −1, 0.59 eV at −2 and 0.78 eV at −3. After all that, three more structures were supplied, since other runs of ours suggested a lower state or a further stable charge. At −3 there was one that we had relaxed from HSE06's structure in a first pass. At +1 and 0 there were two that we had reached by relaxations, at this charge or others, from a starting structure with the guest in a host atom's place and that atom beside it. Each was relaxed in r²SCAN in the first supercell and, if it was sound there, in the larger one, which decides. That lowered r²SCAN's own state by 0.14 eV at +1, 0.47 eV at 0 and 0.16 eV at −3. Each form that we had reached so was also tried in PBEsol at any nearby charge where it seemed promising, and only the best were supplied.", "But for what was supplied, only its likeliest places and some random ones were calculated, so a lower one may have been missed.", "A guest that takes a host atom's site, and leaves that atom between the others, can count as this defect too, but the search often misses such forms. The values aren't compared with those of the two as separate defects, which may cost less.", "At a charge of −3 it has in effect taken one N's site in the first supercell, so the atom without a site is the host's.", "Only the nearest neighbours are listed, so longer bonds may be left out.", "Every value leaves out spin–orbit coupling, which in r²SCAN hardly changes the host's gap.", "The host was relaxed with its symmetry kept. On a coarser k-mesh that both codes took, VASP's gap with the supercell's PAW files differs from our DFT code's in HSE06 by +0.006 eV (+0.1%), and in DD-RSH-CAM by +0.043 eV (+0.6%). The conduction-band bottom is set by our DFT code's gap, so depths below it from VASP's cells would change by as much against VASP's own.", "DD-RSH-CAM's share of exact exchange comes from the electronic permittivity in r²SCAN, and wasn't made self-consistent. Fitted to the screening in the random-phase approximation on r²SCAN's bands, its inverse range is 1.46 Å⁻¹.", "The search can still miss a lower structure. In 91 settled defects of a random sample, twelve further random starting structures at each charge that they held lowered the least energy at some Fermi level by over 0.1 eV in 11, in r²SCAN's first supercell. The median of those falls was 0.4 eV (17% of the gap), and the largest 1.9 eV. Counting unstable charges too, 27 of 424 states fell by over 0.1 eV. This record's values include no such further random structures.", "To scale any error here, 0.1 eV is 1.6% of this crystal's gap in HSE06. The tests and other runs of ours that the methods' notes cite mostly used earlier builds of the programs."], "on r²SCAN": ["Aligned by the mean electrostatic potential, HSE06's valence-band top lies 0.71 eV below r²SCAN's, and its conduction-band bottom 0.09 eV above r²SCAN's, whose gap is 5.33 eV with the supercell's settings. Unless it is said below, a deep level stays put while those edges move, so its depth changes by that edge's shift.", "With r²SCAN, VASP also relaxed the states that are stable or nearly so in a larger supercell, of 168 atoms whose images lie 13.4 Å apart, and corrected them likewise. That changed their energies by 0.00 eV at +3, +0.02 eV at +2, +0.04 eV at +1, +0.01 eV at 0, +0.21 eV at −1, +0.08 eV at −2, +0.32 eV at −3 and +0.52 eV at −5. The results include those changes, while the structures and the relaxation that follows a capture are the first cell's. Any other charge takes the change of the nearest one that was repeated. Counting from the valence-band top, the first cell alone gave (+3/+2) at 1.53 eV; (+2/+1) at 2.10 eV; (+1/0) at 3.65 eV; (0/−1) at 3.81 eV; (−1/−3) at 3.97 eV. A still larger cell might move (0/−1) by up to as much again, either way.", "The level (−1/−3) takes more than one electron at once, but there the charge −2 lies 0.02 eV higher, so near that a negative U isn't shown.", "At a charge of +3, it has 3 N at 1.53 Å. At a charge of +2, with one unpaired electron and 77% of the atoms' spin on one B, it has 3 N at 1.61 to 1.64 Å. At a charge of +1, it has 4 N at 1.55 to 1.76 Å, and one Si atom has moved 2.5 Å away from it. At a charge of 0, with one unpaired electron and 52% of the atoms' spin on one Si, it has 4 N at 1.57 to 1.77 Å, and one Si atom has moved 2.7 Å away from it. At a charge of −1, it has 2 N at 1.48 to 1.64 Å, and one N atom has moved 0.7 Å off its site.", "At a charge of −5 it or the atoms near it can rearrange, but the best such structure that was found misses being stable by 0.66 eV where it comes nearest: it has 4 Si at 1.89 to 2.03 Å, and one N atom has moved 1.6 Å away from it.", "From its element at 0 K, whatever else that would form, it costs 0.52 eV less.", "Of that relaxation, 0.20 eV is the correction for the cell's size, mostly for the ions' polarisation beyond it. The motion and its forces are only those within the cell. By the forces that set off that motion, the phonons' mean energy is 70 meV, and so the Huang–Rhys factor is 14. That makes the band 0.61 eV wide at half its height in the cold, and 0.66 eV at 300 K. The two states' parabolas cross 1.8 eV up, which is the classical barrier to capture without light. Any error in HSE06's gap passes into these energies. Stiff modes rule the phonons' mean energy, so the Huang–Rhys factor is a lower bound. The hole is taken from its band's edge, though by this method it first traps itself in this crystal, by perhaps 0.29 eV, which would lower the zero-phonon line by as much. In our tests of an earlier version of this method in GaN, emission peaks were 0.15 to 0.9 eV too low, or 4 to 26% of its gap.", "With the Fermi level at the valence-band top, the formation energy is 26.31 eV at a charge of −4. By these runs that charge is never stable, and in a larger cell the defect may not keep it.", "N₂ is taken as no richer than at 1000 K and 1 bar, and all else is at 0 K. With the Fermi level less than 0.33 eV above the valence-band top, or less than 0.01 eV below the conduction-band bottom, its energy is below zero, so it would form until it had pushed the Fermi level back.", "The size correction reaches 4.7 eV in the first supercell, so the energy at a charge of +3 and −5 is less sure. Its structure at a charge of −3 isn't described here, and may differ by bonds that are broken or made. HSE06 often makes so wide a gap too narrow, by a few tenths of an eV or, in the widest, by over 2 eV, so levels may lie further from one edge or both than is given, and one just inside the true gap may be missed. The edges' error also passes into the formation energies of charged states, and of those with a shallow or localised carrier.", "The search was cut short on the side of more negative charges, so one that isn't counted may be stable near the conduction band.", "The chemical potentials rest on energies at 0 K in r²SCAN, by our DFT code, of the elements, the host and any competing phases, each relaxed within its symmetry and searched for lower magnetic states in small cells. Those phases were picked from lists of known and predicted crystals by earlier calculations and learned potentials' estimates, so one may have been missed. Unmeasured cells that seem to be only the host with a little of the guest weren't counted.", "At a charge of +1 and 0 it has in effect taken one Si's site in the first supercell, so the atom without a site is the host's."], "on HSE06": ["Our DFT code then relaxed the perfect cell and 13 of the defect's structures in HSE06, on the same lattice. The perfect cell's atoms moved by up to 0.01 Å, which gained 0.01 eV, and the defect's structures were given the same moves beforehand. The valence-band top and the gap of 6.13 eV are HSE06's by our DFT code for the crystal's own cell, whose atoms were relaxed likewise, but on a k-mesh and with its symmetry kept. That hardly changed the gap.", "At each structure's end our DFT code searched for a lower electronic state, with the net spin free. The atoms were held in that search, so it can miss a state that is lower only once they have moved. For the states that count it found none more than 0.03 eV lower.", "At a charge of −3 the defect was also relaxed from the structure and spin that it has in DD-RSH-CAM, which gave the state that counts, whose gain on relaxing is from there. Last, this hybrid relaxed the defect straight from each supplied structure. At +1 and 0 that gave the state that counts, whose gain on relaxing is from there. At −3 that gave no clearly lower state that is counted.", "With r²SCAN, VASP also relaxed the states that are stable or nearly so in a larger supercell, of 168 atoms whose images lie 13.4 Å apart, and corrected them likewise. That changed their energies by 0.00 eV at +3, +0.02 eV at +2, +0.04 eV at +1, +0.01 eV at 0, +0.21 eV at −1, +0.08 eV at −2, +0.32 eV at −3 and +0.52 eV at −5. HSE06 wasn't run in that cell, and its energies at those charges are given the same changes. A still larger cell might move a level by up to as much again, either way. Any other charge takes the change of the nearest one that was repeated.", "As the Fermi level rises through the gap, the defect's charge goes from +3 to +2, then +1, then 0, then −1, then −3. (+3/+2) lies 1.61 eV above the valence-band top and 4.52 eV below the conduction-band bottom. (+2/+1) lies 1.95 eV above the valence-band top and 4.18 eV below the conduction-band bottom. (+1/0) lies 3.60 eV above the valence-band top and 2.53 eV below the conduction-band bottom. (0/−1) lies 3.75 eV above the valence-band top and 2.39 eV below the conduction-band bottom. (−1/−3) lies 4.09 eV above the valence-band top and 2.04 eV below the conduction-band bottom. It takes more than one electron at once (negative U), and there the charge −2 lies 0.26 eV higher.", "At a charge of +3, it has 3 N at 1.53 Å. At a charge of +2, with one unpaired electron and 53% of the atoms' spin on one B, it has 3 N at 1.61 to 1.64 Å. At a charge of +1, it has 4 N at 1.54 to 1.76 Å, and one Si atom has moved 2.5 Å away from it. At a charge of 0, with one unpaired electron and 44% of the atoms' spin on one Si, it has 4 N at 1.57 to 1.76 Å, and one Si atom has moved 2.7 Å away from it. At a charge of −1, it has 2 N at 1.48 to 1.64 Å, and one N atom has moved 0.7 Å off its site.", "At a charge of −5 it can rearrange, but the best such structure that was found misses being stable by 0.33 eV where it comes nearest: it has 4 Si at 1.89 to 2.03 Å, and one N atom has moved 1.6 Å away from it.", "The defect's own relaxation in HSE06 gained 0.01 eV at +3, 0.01 eV at +2, 0.01 eV at +1, 0.01 eV at 0, 0.01 eV at −1, 0.01 eV at −2, 0.02 eV at −3, 0.01 eV at −4 and 0.01 eV at −5.", "At a charge of 0 the defect can capture a hole from the valence-band top, which frees 3.60 eV. The atoms then move, by 2.2 amu^½ Å in mass-weighted distance, and give 1.01 eV to phonons, so the emission peaks at 2.59 eV. Of that relaxation, 0.20 eV is the correction for the cell's size, mostly for the ions' polarisation beyond it. The motion and its forces are only those within the cell. By the forces that set off that motion, the phonons' mean energy is 71 meV, and so the Huang–Rhys factor is 14. That makes the band 0.63 eV wide at half its height in the cold, and 0.67 eV at 300 K. The two states' parabolas cross 1.7 eV up, which is the classical barrier to capture without light. Any error in HSE06's gap passes into these energies. Stiff modes rule the phonons' mean energy, so the Huang–Rhys factor is a lower bound. This hybrid's light, as it's calculated here, wasn't checked against measurement.", "The charge 0 is stable by only 0.07 eV, which is within this method's error, so it may not be stable at all. HSE06 often makes so wide a gap too narrow, by a few tenths of an eV or, in the widest, by over 2 eV, so levels may lie further from one edge or both than is given, and one just inside the true gap may be missed.", "The search was cut short on the side of more negative charges, so one that isn't counted may be stable near the conduction band.", "At a charge of +1 and 0 it has in effect taken one Si's site in the first supercell, so the atom without a site is the host's."], "on DD-RSH-CAM": ["Our DFT code then relaxed the perfect cell and 13 of the defect's structures in DD-RSH-CAM, on the same lattice. The perfect cell's atoms moved by up to 0.02 Å, which gained 0.04 eV, and the defect's structures were given the same moves beforehand. The valence-band top and the gap of 7.26 eV are DD-RSH-CAM's by our DFT code for the crystal's own cell, whose atoms were relaxed likewise, but on a k-mesh and with its symmetry kept. That widened the gap by 0.02 eV. DD-RSH-CAM's share of exact exchange falls from 100% at short range to 25% at long range, which is the inverse of the crystal's electronic permittivity, and is half way between at 0.3 Å.", "At each structure's end our DFT code searched for a lower electronic state, with the net spin free. The atoms were held in that search, so it can miss a state that is lower only once they have moved. For the states that count it found none more than 0.03 eV lower.", "At a charge of −3 the defect was also relaxed from the structure and spin that it has in HSE06, which gave no clearly lower state that it holds tightly. Last, this hybrid relaxed the defect straight from each supplied structure. At +1 and 0 that gave the state that counts, whose gain on relaxing is from there. At −3 that gave no clearly lower state that is counted.", "With r²SCAN, VASP also relaxed the states that are stable or nearly so in a larger supercell, of 168 atoms whose images lie 13.4 Å apart, and corrected them likewise. That changed their energies by 0.00 eV at +3, +0.02 eV at +2, +0.04 eV at +1, +0.01 eV at 0, +0.21 eV at −1, +0.08 eV at −2, +0.32 eV at −3 and +0.52 eV at −5. DD-RSH-CAM wasn't run in that cell, and its energies at those charges are given the same changes. A still larger cell might move a level by up to as much again, either way. Any other charge takes the change of the nearest one that was repeated.", "As the Fermi level rises through the gap, the defect's charge goes from +3 to +2, then +1, then −1, then −3, then −5. (+3/+2) lies 2.31 eV above the valence-band top and 4.95 eV below the conduction-band bottom. (+2/+1) lies 2.82 eV above the valence-band top and 4.44 eV below the conduction-band bottom. (+1/−1) lies 4.22 eV above the valence-band top and 3.04 eV below the conduction-band bottom. It takes more than one electron at once, but there the charge 0 lies 0.07 eV higher, so near that a negative U isn't shown. (−1/−3) lies 4.87 eV above the valence-band top and 2.39 eV below the conduction-band bottom. It takes more than one electron at once (negative U), and there the charge −2 lies 0.29 eV higher. (−3/−5) lies 7.04 eV above the valence-band top and 0.22 eV below the conduction-band bottom. It takes more than one electron at once (negative U), and there the charge −4 lies 1.57 eV higher.", "That puts (+3/+2) 4.58 eV, (+2/+1) 4.01 eV, (+1/0) 2.51 eV, (0/−1) 2.13 eV and (−1/−3) 2.11 eV below HSE06's conduction-band bottom.", "At a charge of +3, it has 3 N at 1.51 to 1.54 Å. At a charge of +2, with one unpaired electron and 53% of the atoms' spin on one B, it has 3 N at 1.61 to 1.65 Å. At a charge of +1, it has 4 N at 1.54 to 1.76 Å, and one Si atom has moved 2.4 Å away from it. At a charge of −1, it has 2 N at 1.47 to 1.64 Å, and one N atom has moved 0.7 Å off its site. At a charge of −3, it has 1 N at 1.57 Å and 3 Si at 1.90 Å, and one N atom has moved 1.9 Å away from it.", "The defect's own relaxation in DD-RSH-CAM gained 0.03 eV at +3, 0.01 eV at +2, 0.03 eV at +1, 0.02 eV at 0, 0.03 eV at −1, 0.03 eV at −2, 0.21 eV at −3, 0.03 eV at −4 and 0.03 eV at −5.", "The following capture's numbers are only for information, and aren't settled, since one of its two states isn't counted as stable. At a charge of −1 the defect can capture a hole from the valence-band top, which frees 4.14 eV. The atoms then rearrange, by 18.7 amu^½ Å in mass-weighted distance, and give 0.89 eV to phonons, so the emission peaks at 3.26 eV. Of that relaxation, 0.24 eV is the correction for the cell's size, mostly for the ions' polarisation beyond it. The motion and its forces are only those within the cell. An atom moves by 1.5 Å or more, even to the nearest copy of the final structure. Any error in DD-RSH-CAM's gap passes into these energies. So this capture's relaxation may include a step from one well to another, which one pair of parabolas doesn't describe, and no phonon energy, Huang–Rhys factor, barrier or width is given. This capture is at the level (0/−1), 4.14 eV above the valence-band top and 3.12 eV below the conduction-band bottom. That isn't among the levels above, since the state at a charge of 0 misses being stable by 0.07 eV where it comes nearest. In that state, with one unpaired electron and 44% of the atoms' spin on one Si, it has 4 N at 1.57 to 1.76 Å, and one Si atom has moved 2.7 Å away from it.", "That near the conduction-band bottom, and at so high a charge, (−3/−5) may not lie in the gap at all, given the error of the correction for the cell's size. At a charge of −5 the correction for the cell's size is 5.1 eV. It takes the charge as a point, and hasn't been tested here at so high a charge, so what rests on that state is less sure than usual. The study stops at a charge of −5, though the defect may have room for more electrons. So a level may be missing where the Fermi level is high.", "In the study in r²SCAN, the last electron at a charge of −5 is bound hardly more deeply, if at all, than one that traps itself in the perfect crystal, which gains 0.35 eV with its self-interaction avoided. So it may belong or pass to the host, and that charge may not be stable.", "At a charge of +1 it has in effect taken one Si's site in the first supercell, so the atom without a site is the host's."]}, "run_times": ["HSE06 single point, with a search for lower states, in our DFT code (84 atoms): 182 s on 8 vCPUs (AMD EPYC).", "HSE06 relaxation, with a search for lower states, in our DFT code (84 atoms): 9 s on one H200.", "HSE06 band edges of the host in our DFT code (28 atoms): 16 s on 16 vCPUs (AMD EPYC).", "HSE06 relaxation of the host's own cell in our DFT code (28 atoms): 45 s on 8 vCPUs (AMD EPYC).", "HSE06 band edges of the host in our DFT code (28 atoms): 135 s on 8 vCPUs (Intel Xeon).", "HSE06 relaxation, with a search for lower states, in our DFT code, 11 runs (85 atoms): 267 to 693 s each on 8 vCPUs (AMD EPYC, Intel Xeon).", "DD-RSH-CAM single point, with a search for lower states, in our DFT code (84 atoms): 237 s on 8 vCPUs (AMD EPYC).", "DD-RSH-CAM relaxation, with a search for lower states, in our DFT code (84 atoms): 12 s on one H200.", "DD-RSH-CAM band edges of the host in our DFT code (28 atoms): 34 s on 16 vCPUs (AMD EPYC).", "DD-RSH-CAM relaxation of the host's own cell in our DFT code (28 atoms): 90 s on 8 vCPUs (AMD EPYC).", "DD-RSH-CAM band edges of the host in our DFT code (28 atoms): 92 s on 8 vCPUs (AMD EPYC).", "DD-RSH-CAM relaxation, with a search for lower states, in our DFT code, 11 runs (85 atoms): 357 to 3,414 s each on 8 vCPUs (AMD EPYC, Intel Xeon).", "HSE06 relaxation, with a search for lower states, in our DFT code, 2 runs (85 atoms): 12 to 16 s each on one H100.", "HSE06 single point, with a search for lower states, in our DFT code (85 atoms): 9 s on one H100.", "DD-RSH-CAM relaxation, with a search for lower states, in our DFT code, 3 runs (85 atoms): 19 to 21 s each on one H100.", "DD-RSH-CAM single point, with a search for lower states, in our DFT code (85 atoms): 17 s on one H100.", "HSE06 single point of a reference in our DFT code (12 atoms): 19 s on 8 vCPUs (AMD EPYC).", "r²SCAN single point, with a search for lower states, in our DFT code, 7 runs (84 to 85 atoms): 33 to 104 s each on 8 vCPUs (AMD EPYC, AMD EPYC 9755, Intel Xeon).", "r²SCAN single point of a reference in our DFT code (12 atoms): 3 s on 8 vCPUs (AMD EPYC).", "G₀W₀ of the host in our DFT code (28 atoms): 11 s on 16 vCPUs (AMD EPYC).", "G₀W₀ of a doped supercell in our DFT code, 4 runs (85 atoms): 50 to 161 s each on 16 vCPUs (AMD EPYC, AMD EPYC 9755, Intel Xeon)."]}